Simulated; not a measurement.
{"formula": "La2Zr2O5Te2", "space_group": "I4/mmm", "property": "spin–orbit splittings at the band edges", "method": {"name": "r²SCAN with spin–orbit coupling", "program": "dft", "known_error": "In our tests on 11 semiconductors with no atom heavier than tellurium, r²SCAN's split-off energies were typically 5% under the measured ones (in Carrier and Wei, arXiv:cond-mat/0403409), while its gaps are usually too narrow, and its spin splittings have had only one test against measurement (Sakano et al., arXiv:1205.3005)."}, "notes": ["The bands, and so the gap, were made self-consistent with spin–orbit coupling, with no atom moved.", "The crystal has an inversion, which with time reversal keeps every level twofold, so no band's spins are split.", "The remaining notes are on the crystal's structure and ground state.", "The gap in r²SCAN+rVV10 is typically 20 to 30% too narrow, by our tests.", "With spin–orbit coupling a gap in r²SCAN+rVV10 is usually too narrow, so it needn't be nearer the real one than the gap without."], "values": {"r²SCAN_gap_without_the_coupling_eV": 1.2, "r²SCAN_gap_with_the_coupling_eV": 0.92, "valence_top_at": "Γ", "conduction_bottom_at": "Γ", "valence_spin_splitting_meV": 0, "valence_spin_splitting_coefficient_α_eV_Å": 0, "conduction_spin_splitting_meV": 0, "conduction_spin_splitting_coefficient_α_eV_Å": 0}, "structure": {"cell": {"a": 4.111, "c": 26.722}, "sites": [["La", "4e", 0, 0, 0.3493], ["Zr", "4e", 0, 0, 0.0728], ["O", "2a", 0, 0, 0], ["O", "8g", 0, 0.5, 0.0914], ["Te", "4e", 0, 0, 0.2009]], "relaxed_in": "r²SCAN+rVV10", "starting_structure": "a calculated one from the Alexandria database"}, "ground_state": {"method": "r²SCAN+rVV10", "program": "dft", "energy_above_hull_meV_per_atom": 99, "magnetic_order": "none"}, "notes_on_the_results": {"notes": ["Without the coupling, neither edge is a threefold level that lies clear of the other bands, so no split-off energy is given."]}, "run_times": {"this_property": ["r²SCAN single point, 2 runs (11 atoms): 7 s (49 k-points) and 10 s (243 k-points) on 4 vCPUs (AMD EPYC).", "r²SCAN single point with band energies, 2 runs (11 atoms, 49 k-points): 7 s (bands at 3 k-points) and 13 s (bands at 44 k-points) on 4 vCPUs (AMD EPYC).", "r²SCAN+SOC single point with band energies (11 atoms, 49 k-points, with a search for the band edges over many further k-points): 13 s on 16 vCPUs (AMD EPYC).", "Together these used 5.9 vCPU-minutes."]}}